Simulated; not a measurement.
{"formula": "C10H14N8O4S2", "space_group": "P2_1/c", "property": "point defect", "of": {"defect": "Cl on O's site", "site": ["O", "4e", 0.4067, 0.5434, 0.6483]}, "method": {"name": "r²SCAN+rVV10 supercell at one k-point, searched from several starting structures in PBEsol, corrected for its size, and set against HSE06's band edges", "program": "VASP 6.6.1, with our DFT code for the band edges and the permittivity, and pydefect 0.10.1 for the correction"}, "notes": ["Charges from +1 to −1 were calculated, in a supercell of 152 atoms whose images lie 12.1 Å apart. There, at one mean-value k-point, away from Γ, VASP relaxed eleven defect structures with PBEsol, and then, with r²SCAN+rVV10, the best at each charge that the defect held. A relaxation stops, often at its first step in the second functional, once it is predicted to gain under 4 meV more in the first or 8 meV in the second, and that gain is counted. One that runs out of steps may have up to 50 meV left. The size correction (after Kumagai and Oba) uses a static permittivity of 3.3 to 4.2 by axis. Of two sites it is on the one that is lowest at a charge of +1, by 0.12 eV in PBEsol. Its other charges were started only there, and on another site its levels may differ.", "Only the nearest neighbours are listed, so longer bonds may be left out.", "The remaining notes are on the crystal's structure and ground state.", "In a crystal of molecules, the gap in r²SCAN+rVV10 was typically 35 to 45% narrower than by G₀W₀ in our tests."], "caution": "Some of these results are doubtful; see the notes after them.", "values": {"stable_charges": null, "transition_levels": null, "formation_energy_with_fermi_level_at_valence_band_top_eV": null, "formation_energy_with_fermi_level_in_mid_gap_eV": null}, "structure": {"cell": {"a": 6.108, "b": 11.164, "c": 10.744, "beta": 93.08}, "sites": [["C", "4e", 0.0303, 0.2206, 0.4942], ["C", "4e", 0.2488, 0.5987, 0.0081], ["C", "4e", 0.3207, 0.0551, 0.1563], ["C", "4e", 0.3888, 0.1596, 0.0785], ["C", "4e", 0.4537, 0.5379, 0.0511], ["H", "4e", 0.0957, 0.7135, 0.2518], ["H", "4e", 0.1479, 0.0076, 0.2939], ["H", "4e", 0.2748, 0.6925, 0.6913], ["H", "4e", 0.3835, 0.2433, 0.1304], ["H", "4e", 0.4209, 0.0169, 0.6326], ["H", "4e", 0.429, 0.1065, 0.4163], ["H", "4e", 0.4495, 0.6417, 0.4546], ["O", "4e", 0.1641, 0.0787, 0.2316], ["O", "4e", 0.4067, 0.5434, 0.6483], ["N", "4e", 0.0445, 0.1614, 0.5999], ["N", "4e", 0.1339, 0.5847, 0.9023], ["N", "4e", 0.151, 0.6839, 0.0765], ["N", "4e", 0.2246, 0.7201, 0.1957], ["S", "4e", 0.2074, 0.1726, 0.9388]], "relaxed_in": "r²SCAN+rVV10", "starting_structure": "a measured one from the Crystallography Open Database"}, "ground_state": {"method": "r²SCAN+rVV10", "program": "our DFT code", "energy_above_hull_meV_per_atom": 243, "magnetic_order": "none"}, "notes_on_the_results": {"notes": ["The band edges are HSE06's, by our DFT code, 5.0 eV apart. Aligned by the mean electrostatic potential, HSE06's valence-band top lies 0.48 eV below r²SCAN+rVV10's, and its conduction-band bottom 0.51 eV above r²SCAN+rVV10's, whose gap is 4.00 eV with the supercell's settings. Unless it is said below, a deep level stays put while those edges move, so its depth changes by that edge's shift.", "The defect's levels aren't settled, since at a charge of −1 a run didn't finish or didn't settle.", "The study goes on without counting those runs of the defect, so none of the numbers below is settled. As the Fermi level rises through the gap, the defect's charge goes from +1 to 0, then −1. (+1/0) lies 2.56 eV above the valence-band top and 2.43 eV below the conduction-band bottom. (0/−1) lies 2.81 eV above the valence-band top and 2.17 eV below the conduction-band bottom. A missing state could only deepen the donor level.", "At a charge of +1, it has 1 C at 1.76 Å, where O had 1 C at 1.22 Å. At a charge of 0, with one unpaired electron and 57% of the atoms' spin on one C, it has 1 C at 1.79 Å, where O had 1 C at 1.22 Å, and lies 0.3 Å off the site. At a charge of −1, it has 1 C at 1.76 Å, where O had 1 C at 1.22 Å, and lies 0.3 Å off the site, and one C atom has moved 1.0 Å off its site.", "Formation energy, not settled: 2.89 eV with the Fermi level in mid-gap (0.39 eV at the valence-band top and 0.78 eV at the conduction-band bottom), with chemical potentials, counted from the elements at 0 K, of −1.93 eV for Cl and −2.30 eV for O, in equilibrium with elemental C, elemental S, solid C₃H₆N₆, solid (NH₄)₂SO₄ from the Materials Project and solid NH₄Cl from the Materials Project. By these energies the crystal can't form from H₂, N₂ and O₂ at 1000 K and 1 bar (−0.71 eV for H, −1.03 eV for N and −1.10 eV for O), so, of the growths that its competing phases allow, the one that needs the least of those gases is taken, whether or not it is the best. These energies put the crystal 241 meV per atom above its competing phases of other formulas, so it is taken as level with them, which narrows the chemical potentials' range or fixes them.", "At a charge of 0 the defect can capture a hole from the valence-band top, which frees 2.56 eV. Its luminescence isn't settled, since its levels aren't, so these numbers are only for information. The atoms then move, by 2.7 amu^½ Å in mass-weighted distance, and give 1.61 eV to phonons, so the emission peaks at 0.95 eV. Of that relaxation, 0.14 eV is the correction for the cell's size, mostly for the ions' polarisation beyond it. The motion and its forces are only those within the cell. By the forces that set off that motion, the phonons' mean energy is 105 meV, and so the Huang–Rhys factor is 15. That makes the band 0.97 eV wide at half its height in the cold, and 0.99 eV at 300 K. The two states' parabolas cross 0.14 eV up, which is the classical barrier to capture without light. Any error in HSE06's gap passes into these energies.", "At a charge of −1 at least one starting structure didn't settle, or rearranged the whole cell, and is left out.", "The remaining notes are on the crystal's structure and ground state.", "Its volume ends 6% smaller than in the measured structure from which it began. The calculation leaves out thermal and zero-point expansion."], "on_the_method": {"known_error": "Twenty donors' levels were 0.15 eV from measured ones on average, but the seven deeper than 0.1 eV were 0.4 off and the worst 1.4; formation energies were 0.5 eV off for Schottky and Frenkel pairs, nearly all in halides, and a like calculation of neutral oxygen vacancies was 0.8 eV off."}}, "run_times": {"this_property": ["Our DFT code, r²SCAN single point, 2 runs (76 atoms): 15 s (16 k-points) and 33 s (54 k-points) on 16 vCPUs (Intel Xeon).", "Our DFT code, r²SCAN single point with band energies, 4 runs (76 atoms): from 27 s (16 k-points, bands at 26 k-points) to 85 s (16 k-points, bands at 64 k-points) on 16 vCPUs (Intel Xeon), summing to 3.3 min.", "Our DFT code, HSE06 single point with band energies (76 atoms, 12 k-points, bands at 2 k-points): 3.6 min on 32 vCPUs (Intel Xeon).", "Our DFT code, r²SCAN DFPT Γ-point phonons, permittivity and Born charges with their ground state (76 atoms, 16 k-points, further k-points of its own for the field's response): 3.4 min on 16 vCPUs (AMD EPYC).", "pydefect, finite-size charge corrections, 13 runs: 2 to 4 s each on 4 vCPUs, summing to 36 s.", "Its runs, timed or not, include those on the perfect crystal, and any on an element, but not those behind its hull of competing phases."]}}